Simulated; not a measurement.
{"formula": "Bi2Cu2O2TeSe", "space_group": "P4mm", "property": "refractive index and optical absorption", "method": {"name": "r²SCAN by independent particles, moved to HSE06's gap, without excitons, local fields, phonons or spin–orbit coupling", "program": "dft", "known_error": "In our test on PbTe, whose gap spin–orbit coupling nearly closes, this method falsely made it a solar cell of 28% efficiency."}, "notes": ["The onsets share the error of HSE06's gap. In our tests on 56 compounds of Tl, Pb or Bi, HSE06 without spin–orbit coupling missed the measured gap by 0.5 eV on average, and was usually too wide.", "The remaining notes are on the crystal's structure and ground state.", "r²SCAN puts Cu's and Ag's filled d levels too high, so such a compound's gap is typically 0.6 to 1.1 eV too narrow, and can close.", "With spin–orbit coupling a gap in r²SCAN is usually too narrow, so it needn't be nearer the real one than the gap without."], "caution": "Some of these results are doubtful; see the notes after them.", "values": {"refractive_index_at_long_wavelengths": 3.59, "electronic_permittivity": 12.9, "refractive_index_at_589_nm": 4.54, "refractive_index_at_589_nm_by_polarisation": {"across c": 4.54, "along c": 4.56}, "birefringence_at_long_wavelengths": 0.163, "birefringence_at_589_nm": 0.015, "abbe_number": null, "onset_of_direct_absorption_at_1_per_μm_eV": 0.93, "onset_above_band_gap_eV": 0.4, "onset_of_direct_absorption_at_10_per_μm_eV": 1.84, "direct_absorption_at_589_nm_per_μm": 28, "efficiency_of_an_ideal_solar_cell_0.5_μm_thick_by_direct_absorption_percent": 12.1}, "structure": {"cell": {"a": 3.973, "c": 9.343}, "sites": [["Bi", "1a", 0, 0, 0], ["Bi", "1b", 0.5, 0.5, 0.2642], ["Cu", "2c", 0.5, 0, 0.6536], ["O", "2c", 0.5, 0, 0.1286], ["Te", "1a", 0, 0, 0.4628], ["Se", "1b", 0.5, 0.5, 0.8128]], "relaxed_in": "r²SCAN", "starting_structure": "a calculated one from the Open Quantum Materials Database"}, "ground_state": {"method": "r²SCAN", "program": "dft", "energy_above_hull_meV_per_atom": 24, "magnetic_order": "none"}, "notes_on_the_results": {"notes": ["Spin–orbit coupling takes much of HSE06's least direct gap, so this spectrum, which lacks it, may be far from the real one.", "Every transition is moved up by 0.43 eV, which makes the least direct gap 0.76 eV, as in HSE06. The band gap in HSE06 is 0.53 eV, and without phonons nothing is absorbed between the two.", "The transition across r²SCAN's least direct gap, at Z, is weak: its Kane energy 2|p|²/m is 0.52 eV, as a mean over polarisations (0.78 across c and 0.00 along c). That is summed over the 2 transitions within about 0.03 eV of the lowest. The first transition at that point whose mean Kane energy is 1 eV or more lies 0.58 eV higher.", "Some polarisation reaches 1 per μm at 0.81 eV, and at 1.40 eV all of them do, a spread of 0.59 eV. By axis, it is first reached at 0.81 eV across c and 1.40 eV along c.", "Up to 8 eV, the mean ε₂, smoothed, has peaks of 11 at 2.2 eV, 15 at 3.1 eV and 11 at 6.5 eV.", "Light of 589 nm lies above the direct gap, so the index there is the real part of a complex one, which we haven't tested and which can change fast with the wavelength. The mean index doesn't rise from 656 nm to 486, where it is 4.47 and 3.86, so it has no Abbe number.", "Sunlight (AM1.5G) offers 65.9 mA/cm² above the band gap of 0.53 eV, of which a film 500 nm thick on a mirror, with no reflection at its front, absorbs 50.6 by direct transitions. With only the radiative loss of a perfect absorber with that gap, a film's efficiency would be 12.1%. That is as uncertain as the absorption near the edge.", "The shift exceeds the gap that it corrects, so the strength of the absorption near the edge is uncertain. If p, d or f levels of Bi and Te form a band edge, spin–orbit coupling mixes them, which can brighten a weak or forbidden transition, though not one that parity forbids, and can shrink the spread between polarisations.", "Spin–orbit coupling, which is left out, narrows the least direct gap by 0.48 eV, and may move the onsets by as much. A solar cell's efficiency could be far from this one.", "Spin–orbit coupling may invert these bands, which would make this spectrum's edge false."]}, "run_times": {"this_property": ["HSE06 single point with band energies, 2 runs (8 atoms, 147 k-points): 33 s (bands at 6 k-points) and 1.9 min (bands at 5 k-points) on 16 vCPUs.", "HSE06 single point (8 atoms, 147 k-points): 32 s on 16 vCPUs (AMD EPYC).", "r²SCAN single point with independent-particle optics, 2 runs (8 atoms, 256 k-points): 21 s (1 k-point for the optics, 11 empty bands) and 3.4 min (30 empty bands) on 4 vCPUs (AMD EPYC).", "Together these used 63 vCPU-minutes."]}}